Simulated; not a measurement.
{"formula": "Pb4Bi2S7", "space_group": "R-3m", "property": "one free layer's structure and bands, and the energy to peel it off the crystal", "method": {"name": "r²SCAN+rVV10, with HSE06 for the gap that is marked so", "program": "dft", "known_error": "In our tests its exfoliation energies lay within the wide scatter of measurements for three crystals and 35% under the one measurement for a fourth, the gaps of 11 monolayers were on average a fifth narrower than tunnelling spectra give on a substrate (which itself narrows them), and the ionisation energies of three dichalcogenides were within 0.15 eV of the usual values on a substrate, so that with the narrow gaps their affinities came out 0.4 to 0.6 eV too large, while wide-gap BN's ionisation energy was 1.5 eV too small. Those tests were all without HSE06."}, "notes": ["The layer's other figures leave out spin–orbit coupling.", "The shortest contact between the crystal's layers is S–S.", "The layer was relaxed with about 14 Å of vacuum between its images, keeping its symmetry, and wasn't tested for distortions or unstable vibrations. Its cell is converged to about 0.3% by its stress, with any steps made between relaxations in fixed cells.", "The space group and the ground state are the bulk crystal's, as are the sizes of the errors in the later notes, though their warnings about the method hold for the layer too.", "The remaining notes are on the crystal's structure and ground state.", "The ground state's two gaps alone don't show whether spin–orbit coupling has inverted the bands.", "Without spin–orbit coupling, the gap in r²SCAN+rVV10 of a compound of Pb, Bi or Po can be far wider than the real one, as it is in PbTe and Bi₂Te₃.", "With spin–orbit coupling a gap in r²SCAN+rVV10 is usually too narrow, unless the bands are inverted, so it needn't be nearer the real one than the gap without."], "caution": "Some of these results are doubtful; see the notes after them.", "values": {"exfoliation_energy_meV_per_Å2": 17.7, "exfoliation_energy_meV_per_atom": 20, "layer_band_gap_eV": 0.83, "layer_gap_is_direct": true, "layer_valence_top_at": "Γ", "layer_conduction_bottom_at": "Γ", "layer_band_gap_hse06_eV": 1.03, "layer_band_gap_with_spin_orbit_eV": 0.42, "layer_ionisation_energy_eV": 6.03, "layer_electron_affinity_eV": 5.19, "layer_magnetic_order": "none", "layer_thickness_between_outermost_nuclei_Å": 20.43, "layer_strain_when_freed_percent": -0.2, "layer_spacing_in_the_crystal_Å": 23.09, "shortest_contact_between_layers_Å": 3.6}, "structure": {"free_layer": {"layer_group_in_its_standard_setting": "p-3m1", "cell": {"a": 4.116, "b": 4.116, "gamma": 120.0}, "columns": ["element", "x", "y", "height_Å"], "atoms": [["Pb", 0.0, 0.0, -5.275], ["Pb", 0.3333, 0.6667, -1.756], ["Pb", 0.6667, 0.3333, 1.756], ["Pb", 0.0, 0.0, 5.275], ["Bi", 0.6667, 0.3333, -8.854], ["Bi", 0.3333, 0.6667, 8.854], ["S", 0.0, 0.0, -10.214], ["S", 0.3333, 0.6667, -7.018], ["S", 0.6667, 0.3333, -3.507], ["S", 0.0, 0.0, 0.0], ["S", 0.3333, 0.6667, 3.507], ["S", 0.6667, 0.3333, 7.018], ["S", 0.0, 0.0, 10.214]], "relaxed_in": "r²SCAN+rVV10"}, "bulk_crystal": {"cell": {"a": 4.122, "c": 69.264}, "sites": [["Pb", "6c", 0, 0, 0.076], ["Pb", "6c", 0, 0, 0.308], ["Bi", "6c", 0, 0, 0.4609], ["S", "3a", 0, 0, 0], ["S", "6c", 0, 0, 0.1472], ["S", "6c", 0, 0, 0.2322], ["S", "6c", 0, 0, 0.3839]], "relaxed_in": "r²SCAN+rVV10", "starting_structure": "a calculated one, made by putting other elements into a structure from the Materials Project or the Crystallography Open Database and relaxing it with the learned potential PET-OMat"}}, "ground_state": {"method": "r²SCAN+rVV10", "program": "dft", "energy_above_hull_meV_per_atom": 18, "magnetic_order": "none"}, "notes_on_the_results": {"notes": ["Where the edges lie is less sure than the gap, since other valleys may come close.", "In HSE06, by the DFT code, at the same positions and without spin–orbit coupling, the layer's gap is 1.03 eV, direct or nearly so. The crystal's gap in HSE06 is 1.01 eV.", "In the DFT code's r²SCAN+rVV10, the layer's gap is 0.42 eV with spin–orbit coupling and 0.83 eV without. The gaps alone don't show whether it has inverted the bands."]}, "run_times": {"this_property": ["r²SCAN+rVV10 single point, 7 runs (13 atoms): from 11 s (36 k-points, cell with vacuum) to 35 s (128 k-points) on 4 vCPUs (Intel Xeon), summing to 2.5 min.", "r²SCAN+rVV10 single point (13 atoms, 128 k-points): 9 s on 16 vCPUs (Intel Xeon).", "r²SCAN+rVV10 relaxation in a fixed cell, 3 runs (13 atoms, 64 k-points, cell with vacuum): from 8 s (4 steps) to 11 s (5 steps) on 16 vCPUs, summing to 28 s.", "r²SCAN+rVV10 single point with band energies, 2 runs (13 atoms, 64 k-points, bands at 52 k-points, cell with vacuum): 5 to 12 s each on 16 vCPUs.", "r²SCAN+rVV10 single point with band energies, 2 runs (13 atoms, 64 k-points, bands at 8 k-points, cell with vacuum): 14 to 27 s each on 4 vCPUs (Intel Xeon).", "HSE06 single point with band energies, 2 runs (13 atoms, 49 k-points, bands at 3 k-points): 33 s and 76 s (cell with vacuum) on 16 vCPUs (Intel Xeon).", "r²SCAN+rVV10+SOC single point with band energies, 2 runs (13 atoms, 36 k-points, cell with vacuum): 12 s (bands at 7 k-points) and 12 s (with a search for the band edges over many further k-points) on 16 vCPUs (Intel Xeon).", "Together these used 63 vCPU-minutes."]}}